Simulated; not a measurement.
{"formula": "Tl2AgHg2Br8", "space_group": "C2/m", "property": "optical response and colour of a metal", "method": {"name": "r²SCAN+rVV10", "program": "dft", "known_error": "In our tests on 21 metals, its reflectance near 633 nm missed the measured one by 4 percentage points in the median, but by 19 to 28 in copper, TiN and AuAl₂, and in an earlier test by 38 in VN."}, "notes": ["The spectrum is that of independent particles, without local fields or spin–orbit coupling. The free electrons' damping isn't calculated, but taken as 0.1 eV. The transitions between bands are smeared by 0.1 eV, and their lifetimes, which would smooth peaks and dips, are left out.", "A reflectance is a flat surface's at normal incidence, and the colour is that of its mirror reflection in daylight. They and ε are means over polarisations. The film is free-standing and has that mean ε, and the sunlight is AM1.5G. The sphere is far smaller than the wavelength, and a value for a range is a mean over photon energy.", "The lowest plasmon is taken as the first energy at which ε₁ rises through zero with an ε₂ under 2, or under 5 if that zero is sharp. The strongest peak of energy loss can lie far higher."], "caution": "Some of these results are doubtful; see the notes after them.", "structure": {"cell": {"a": 11.828, "b": 7.01, "c": 9.848, "beta": 106.35}, "sites": [["Tl", "4i", 0.4014, 0, 0.1674], ["Ag", "2a", 0, 0, 0], ["Hg", "4i", 0.1385, 0, 0.3976], ["Br", "4i", 0.0784, 0, 0.7024], ["Br", "4i", 0.3535, 0, 0.5055], ["Br", "8j", 0.1484, 0.2555, 0.1315]], "relaxed_in": "r²SCAN+rVV10", "starting_structure": "a calculated one, made by putting other elements into a structure from the Materials Project or the Crystallography Open Database and relaxing it with the learned potential PET-OMat"}, "values": {"unscreened_plasma_energy_of_free_electrons_eV": 1.31, "least_unscreened_plasma_energy_over_polarisations_eV": 0.06, "polarisation_of_plasmon_and_onset": "in the direction in which the crystal conducts best", "lowest_plasmon_eV": 0.93, "interband_onset_eV": 1.21, "width_of_clear_window_above_plasmon_eV": 0.28, "reflectance_percent": {"450 nm": 16, "550 nm": 16, "633 nm": 17, "650 nm": 16}, "permittivity_at_633_nm": {"ε1": 5.3, "ε2": 1.1}, "interband_ε2": {"0.5 eV": 0.0, "0.75 eV": 0.0, "1 eV": 0.15, "1.25 eV": 2.4, "1.5 eV": 1.6, "2 eV": 1.1, "3 eV": 0.99, "5 eV": 5.7}, "colour_CIELAB": {"L*": 47, "a*": 1, "b*": 1, "C*": 1}, "sunlight_absorbed_by_an_opaque_piece_percent": 81, "daylight_through_a_10_nm_film_percent": 82, "width_of_hyperbolic_range_eV": 0.58, "absorption_of_a_small_sphere_in_water_um2_per_um3": {"400 to 700 nm": 4.0, "700 to 1350 nm": 3.1}, "mean_interband_ε2_from_800_to_2500_nm": 0.93}, "ground_state": {"method": "r²SCAN+rVV10", "program": "dft", "energy_above_hull_meV_per_atom": 10, "magnetic_order": "none"}, "notes_on_the_results": {"notes": ["The free electrons' plasma energy is 1.31 eV (2.3 along b, 0.1 nearly perpendicular to the bc plane and 0.1 at 7° from c). The plasmon is given for light polarised in the direction in which the crystal conducts best. With the transitions between bands, the lowest plasmon lies at 0.93 eV, where that polarisation's ε₁ rises through zero and ε₂, with the free electrons' part, is 0.64.", "Up to 8 eV, the mean ε₂ of the transitions between bands has local peaks of 3.2 at 1.4 eV, 1.8 at 2.4 eV, 2.5 at 4.2 eV and 8.2 at 5.8 eV. For light polarised in the direction in which the crystal conducts best, the ε₂ of the transitions between bands first reaches 1 at 1.21 eV. It stays under 1 from the plasmon up to 1.21 eV, which is a clear window of 0.28 eV.", "At 633 nm, depending on the polarisation, the reflectance runs from 13 to 22%, a contrast of 9 points.", "Between 0.5 and 5 eV, a small sphere of it in water absorbs with its most prominent peak at 0.75 eV, where its cross-section for each volume is 22 μm² per μm³ and ε is −3.5 + 1.2i for the polarisation that absorbs most. The sphere's plasmon needs ε₁ near −3.5 and a small ε₂.", "From 0.3 eV, the lowest energy that is looked at, to 0.88 eV the crystal is hyperbolic: ε₁ is negative for one polarisation and positive for another, and in both larger in size than ε₂. The loss matters least at 0.56 eV, where ε is −11 + 2.8i along b and 4.7 + 0.00i at 18° from c. Its upper end is set by the negative ε₁, and just beyond it ε is −0.68 + 0.72i along b.", "Its free electrons move almost only along one direction. Such a metal often opens a gap by a Peierls distortion, which needs a larger cell or less symmetry than the relaxation allows.", "The remaining notes are on the crystal's structure and ground state.", "The crystal's strongest bonds, judged by their lengths, formed layers before its relaxation, and now form a three-dimensional network.", "The ground state's Fermi level lies about 0.4 eV above a gap of about 0.6 eV, with 1 electron between them for every 13 atoms, and about 0.4 eV below a gap of about 1.3 eV, with 1 hole between them for every 13 atoms."]}, "run_times": {"this_property": ["r²SCAN+rVV10 single point with independent-particle optics (13 atoms, 180 k-points, 177 bands, k·p interpolation between the k-points): 92 s on 16 vCPUs (Intel Xeon)."]}}